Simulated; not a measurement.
{"formula": "PbZrBr6", "space_group": "C2/m", "property": "Bader charges", "method": {"name": "r²SCAN+rVV10, with Bader's analysis of the density", "program": "our DFT code", "known_error": "In our tests on over 100 crystals, our DFT code's and VASP's mean charges of an element differed by 0.01 e in the median, and by about 0.3 e at most, in perchlorates, where our DFT code's match a calculation with all the electrons."}, "notes": ["A Bader charge is not an oxidation state: in a salt it's usually smaller, and in an alloy it also counts how the atoms share the space.", "Our own script averages the atoms' charges, and gives any maximum of the density on a bond between two like atoms of a non-metal or metalloid to those atoms.", "The values leave out spin–orbit coupling.", "The remaining notes are on the crystal's structure and ground state.", "The gap of a halide in r²SCAN+rVV10 is typically 25 to 35% too narrow, by our tests.", "With spin–orbit coupling a gap in r²SCAN+rVV10 is usually too narrow, so it needn't be nearer the real one than the gap without."], "values": {"mean_charges_e": {"Pb": 1.25, "Zr": 2.26, "Br": -0.59}, "mean_basin_volumes_Å3": {"Pb": 25.1, "Zr": 12.8, "Br": 37.8}}, "structure": {"cell": {"a": 7.067, "b": 11.416, "c": 6.908, "beta": 106.78}, "sites": [["Pb", "2a", 0, 0, 0], ["Zr", "2d", 0, 0.5, 0.5], ["Br", "4i", 0.2485, 0, 0.7128], ["Br", "8j", 0.2079, 0.3346, 0.735]], "relaxed_in": "r²SCAN+rVV10", "starting_structure": "a calculated one from the Alexandria database"}, "ground_state": {"method": "r²SCAN+rVV10", "program": "our DFT code", "energy_above_hull_meV_per_atom": 33, "magnetic_order": "none"}, "run_times": {"this_property": ["Our DFT code, r²SCAN+rVV10 single point with Bader charges (8 atoms, 160 k-points): 40 s on 4 vCPUs (Intel Xeon)."]}}